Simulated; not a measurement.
{"formula": "Ag2GeBr4", "space_group": "Fdd2", "property": "band gap", "method": {"name": "HSE06, without phonons or spin–orbit coupling, but for the values that name the coupling", "program": "dft", "known_error": "In our tests on 80 compounds of Cu or Ag, HSE06 missed the measured gap by 0.35 eV on average, and was usually too narrow."}, "notes": ["HSE06's band edges were sought on its k-mesh, at points where the ground state's bands lie at or near their edges, and where its own levels pointed to a narrower gap. So a place that symmetry doesn't fix is usually taken from those bands, and is only rough.", "Coordinates of k are in the reciprocal axes of the conventional cell."], "caution": "The crystal's structure or ground state is in some doubt; see the notes after the results.", "values": {"band_gap_eV": 2.96, "gap_type": "indirect", "valence_top_at": "near k = (0, 0, 0.35)", "conduction_bottom_at": "near k = (0.29, 0, 0)", "least_direct_gap_eV": 3.17, "least_direct_gap_at": "near k = (0.29, 0, 0)", "band_gap_with_spin_orbit_eV": 2.92}, "structure": {"cell": {"a": 13.21, "b": 14.013, "c": 8.128}, "sites": [["Ag", "16b", 0.014, 0.2503, 0], ["Ge", "8a", 0, 0, 0.2757], ["Br", "16b", 0.1247, 0.4218, 0.989], ["Br", "16b", 0.1249, 0.4121, 0.5002]], "relaxed_in": "r²SCAN+rVV10", "starting_structure": "a calculated one from the Alexandria database"}, "ground_state": {"method": "r²SCAN+rVV10", "program": "dft", "energy_above_hull_meV_per_atom": 27, "band_gap_eV": 2.32, "magnetic_order": "none"}, "notes_on_the_results": {"notes": ["The gap with spin–orbit coupling is HSE06's, less the 0.04 eV that the coupling takes from the gap in r²SCAN on this structure.", "The remaining notes are on the crystal's structure and ground state.", "The crystal's relaxation moved far from the starting structure."]}, "run_times": {"this_property": ["HSE06 single point with band energies (14 atoms, 3×3×3 k-mesh, bands at 6 k-points): 56 s on 16 vCPUs (Intel Xeon).", "r²SCAN single point, 2 runs (14 atoms): 7 s (3×3×3 k-mesh) and 17 s (5×5×5 k-mesh) on 4 vCPUs (AMD EPYC).", "r²SCAN single point with band energies (14 atoms, 3×3×3 k-mesh, bands at 65 k-points): 7 s on 16 vCPUs (AMD EPYC).", "r²SCAN single point with band energies (14 atoms, 3×3×3 k-mesh, bands at 21 k-points): 19 s on 4 vCPUs (AMD EPYC).", "r²SCAN+SOC single point with band energies (14 atoms, 3×3×3 k-mesh, with a search for the band edges over many further k-points): 2.4 min on 16 vCPUs (Intel Xeon).", "Together these used 58 vCPU-minutes.", "Of these, the runs added for a study of the band edges with spin–orbit coupling (methods run: r²SCAN, r²SCAN+SOC) used 43 vCPU-minutes.", "A calculation may also rest on runs that weren't added for it."]}}